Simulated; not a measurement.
{"formula": "SrMg3Au2", "space_group": "P6/mmm", "property": "plasma frequency and Fermi velocity", "method": {"name": "r²SCAN", "program": "The DFT code and BoltzTraP2 26.3.1", "known_error": "In our tests on 28 metals, its plasma frequencies missed the measured ones by 13% in the median and were mostly too high, most of all in the magnets Fe and FeSn, at 1.7 and 2.6 times the measured."}, "notes": ["BoltzTraP2 interpolated the bands from 1950 irreducible k-points. The sums over the Fermi surface are at 300 K, without spin–orbit coupling. The plasma frequency is Drude's, unscreened. All electrons are taken to have one mean free path λ, which isn't calculated. Correlations that make electrons heavier are left out."], "values": {"plasma_frequency_eV": 4.75, "rms_fermi_velocity_1e5_m_per_s": 6.68, "resistivity_times_mean_free_path_1e-16_ohm_m2": 16.3, "lowest_plasma_frequency_eV": 3.88, "highest_plasma_frequency_eV": 6.13, "resistivity_times_mean_free_path_along_best_axis_1e-16_ohm_m2": 10.5, "resistivity_times_mean_free_path_along_worst_axis_1e-16_ohm_m2": 22.5}, "structure": {"cell": {"a": 10.429, "c": 4.427}, "sites": [["Sr", "1a", 0, 0, 0], ["Sr", "2d", "1/3", "2/3", 0.5], ["Mg", "3f", 0.5, 0, 0], ["Mg", "6k", 0.2956, 0, 0.5], ["Au", "6l", 0.1908, 0.3816, 0]], "relaxed_in": "r²SCAN", "starting_structure": "a calculated one from the Alexandria database"}, "ground_state": {"method": "r²SCAN", "program": "dft", "energy_above_hull_meV_per_atom": 17, "magnetic_order": "none"}, "notes_on_the_results": {"notes": ["The plasma frequency is 3.88 eV in the ab plane and 6.13 along c, with a root mean square of 4.75. On their own k-mesh, these sums have 0.45 states per eV and atom at the Fermi level.", "The resistivity times λ is 22.5 × 10⁻¹⁶ Ω m² in the ab plane and 10.5 along c, with a harmonic mean of 16.3."]}, "run_times": {"this_property": ["r²SCAN single point with band energies, 13 runs (18 atoms, 144 k-points): from 13 s (bands at 30 k-points) to 68 s (bands at 756 k-points) on 16 vCPUs (AMD EPYC), summing to 8.1 min.", "BoltzTraP2, band interpolation and Boltzmann transport, 6 runs (18 atoms): from 6 s (10 bands, 30 irreducible k-points) to 36 s (11 bands, 1,950 irreducible k-points) on 4 vCPUs (Intel Xeon), summing to 78 s.", "Together these used 2.3 vCPU-hours."]}}